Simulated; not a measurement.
{"formula": "SrF2", "space_group": "Pnma", "property": "Bader charges", "method": {"name": "r²SCAN, with Bader's analysis of the density", "program": "our DFT code", "known_error": "In our tests on over 100 crystals, our DFT code's and VASP's mean charges of an element differed by 0.01 e in the median, and by about 0.3 e at most, in perchlorates, where our DFT code's match a calculation with all the electrons."}, "notes": ["A Bader charge is not an oxidation state: in a salt it's usually smaller, and in an alloy it also counts how the atoms share the space.", "Our own script averages the atoms' charges, and gives any maximum of the density on a bond between two like atoms of a non-metal or metalloid to those atoms.", "The remaining notes are on the crystal's structure and ground state.", "A crystal with this formula and space group has been made, but this one began from another, predicted structure, and needn't have the same arrangement of atoms.", "The gap of a halide in r²SCAN is typically 25 to 35% too narrow, by our tests."], "structure": {"cell": {"a": 6.282, "b": 3.779, "c": 7.42}, "sites": [["Sr", "4c", 0.2482, 0.25, 0.1144], ["F", "4c", 0.357, 0.25, 0.4286], ["F", "4c", 0.474, 0.25, 0.832]], "relaxed_in": "r²SCAN", "starting_structure": "a calculated one from the Materials Project"}, "values": {"mean_charges_e": {"Sr": 1.71, "F": -0.86}, "mean_basin_volumes_Å3": {"Sr": 15.8, "F": 14.1}}, "ground_state": {"method": "r²SCAN", "program": "our DFT code", "energy_above_hull_meV_per_atom": 27, "magnetic_order": "none"}, "notes_on_the_results": {"notes": ["The remaining notes are on the crystal's structure and ground state.", "The crystal lies 27 meV per atom above another structure of this formula, a measured one (COD 9009043) in space group Fm-3m."]}, "run_times": {"this_property": ["Our DFT code, r²SCAN single point with Bader charges (12 atoms, 224 k-points): 14 s on 4 vCPUs (Intel Xeon)."]}}